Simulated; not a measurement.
{"formula": "Ta5Nb", "space_group": "Cmmm", "property": "optical response and colour of a metal", "method": {"name": "r²SCAN", "program": "dft", "known_error": "In our tests on 21 metals, its reflectance near 633 nm missed the measured one by 4 percentage points in the median, but by 19 to 28 in copper, TiN and AuAl₂, and in an earlier test by 38 in VN."}, "notes": ["The spectrum is that of independent particles, without local fields or spin–orbit coupling. The free electrons' damping isn't calculated, but taken as 0.1 eV. The transitions between bands are smeared by 0.1 eV, and their lifetimes, which would smooth peaks and dips, are left out.", "A reflectance is a flat surface's at normal incidence, and the colour is that of its mirror reflection in daylight. They and ε are means over polarisations. The film is free-standing and has that mean ε, and the sunlight is AM1.5G. The sphere is far smaller than the wavelength, and a value for a range is a mean over photon energy. The dip is the lowest clear local minimum from 390 to 750 nm, and its place is only rough.", "The lowest plasmon is taken as the first energy at which ε₁ rises through zero with an ε₂ under 2, or under 5 if that zero is sharp. The strongest peak of energy loss can lie far higher. Over 8 eV ε₁ often grazes zero, so the plasmon can be many eV wide, and another zero could have counted. Its energy hasn't been tested against measurement."], "structure": {"cell": {"a": 3.298, "b": 14.039, "c": 4.677}, "sites": [["Ta", "2a", 0, 0, 0], ["Ta", "4i", 0, 0.3327, 0], ["Ta", "4j", 0, 0.1663, 0.5], ["Nb", "2c", 0.5, 0, 0.5]], "relaxed_in": "r²SCAN", "starting_structure": "a calculated one from the Alexandria database"}, "values": {"unscreened_plasma_energy_of_free_electrons_eV": 8.24, "least_unscreened_plasma_energy_over_polarisations_eV": 7.9, "polarisation_of_plasmon_and_onset": "none, as they are those of the mean ε", "lowest_plasmon_eV": 22.32, "interband_onset_eV": null, "reflectance_percent": {"450 nm": 43, "550 nm": 37, "633 nm": 52, "650 nm": 58}, "permittivity_at_633_nm": {"ε1": -4.0, "ε2": 7.2}, "dip_in_reflectance": {"wavelength_nm": 560, "reflectance_percent": 37}, "interband_ε2": {"0.5 eV": 13, "0.75 eV": 6.1, "1 eV": 6.3, "1.25 eV": 7.5, "1.5 eV": 7.5, "2 eV": 6.5, "3 eV": 16, "5 eV": 17}, "plasmonic_quality_−ε1/ε2_at_633_nm": 0.56, "colour_CIELAB": {"L*": 69, "a*": 10, "b*": -4, "C*": 11}, "sunlight_absorbed_by_an_opaque_piece_percent": 32, "daylight_through_a_10_nm_film_percent": 43, "width_of_hyperbolic_range_eV": 0.0, "absorption_of_a_small_sphere_in_water_um2_per_um3": {"400 to 700 nm": 18, "700 to 1350 nm": 3.7}, "mean_interband_ε2_from_800_to_2500_nm": 7.3}, "ground_state": {"method": "r²SCAN", "program": "dft", "energy_above_hull_meV_per_atom": 9, "magnetic_order": "none"}, "notes_on_the_results": {"notes": ["The free electrons' plasma energy is 8.24 eV (8.7 along a, 7.9 along b and 8.1 along c). The mean ε₁ first rises through zero at 2.11 eV, but with an ε₂ of 8.1 that is too damped to count as a plasmon. The lowest zero that is sharp, or has little loss, is the plasmon at 22.32 eV.", "Up to 8 eV, the mean ε₂ of the transitions between bands has local peaks of 7.7 at 1.4 eV, 17 at 3.3 eV and 23 at 5.6 eV. It is already over 1 at 0.3 eV, the lowest energy that is looked at, so no onset is given. A clear window, in which it stays under 1 just above the plasmon, is looked for only where the plasmon lies under 5 eV.", "Between 0.5 and 5 eV, a small sphere of it in water absorbs with its most prominent peak at 1.98 eV, where its cross-section for each volume is 29 μm² per μm³ and ε is −3.2 + 7.2i for the polarisation that absorbs most. The sphere's plasmon needs ε₁ near −3.5 and a small ε₂.", "From 5.44 eV to 5.51 eV, ε₁ is negative for one polarisation and positive for another. But to count as hyperbolic it has to be larger in size than ε₂ in both, and no such range is 0.05 eV wide. Within that stretch it comes nearest at 5.47 eV, where ε is 0.91 + 21i along a, −1.4 + 24i along b and −0.99 + 23i along c."]}, "run_times": {"this_property": ["r²SCAN single point with independent-particle optics (6 atoms, 560 k-points, 63 empty bands): 13 min on 4 vCPUs (AMD EPYC)."]}}